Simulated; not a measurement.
{"formula": "Tl2TeI6", "space_group": "P2_1/c", "property": "the gap and the moments in a hybrid functional", "method": {"name": "a hybrid functional, starting from the crystal as relaxed in r²SCAN+rVV10", "program": "dft", "settings": {"hybrid": "r2SCAN0"}, "run_in": "r²SCAN0", "as_run": ["The DFT code calculated the crystal as relaxed in r²SCAN+rVV10, with no atom moved, in r²SCAN0, which has 25% exact exchange at every range, with the rest of exchange and correlation from r²SCAN."], "in_general": "Bands and any moments are made self-consistent in the hybrid from the ground state's magnetic order, with atoms held and without spin–orbit coupling. The less a crystal screens, the more exact exchange it needs. In our tests against 125 nonmagnetic solids' measured gaps, HSE06 was mostly nearer where PBE0 gave under 5 eV, which averaged 0.5 too wide. PBE0 was nearer above. Beyond 6.5 eV both fell short. The DFT code gives the levels and the moments, and our own scripts find the band edges among them.", "caveats": ["Spin–orbit coupling, which is left out, may narrow this gap. In our tests on 202 insulators with thallium, pooled over methods from PBE and r²SCAN to hybrids and G₀W₀, it took 0.15 eV off the gap in the median, and up to 1.0."]}, "notes": ["The DFT code calculated the crystal as relaxed in r²SCAN+rVV10, with no atom moved, in r²SCAN0, which has 25% exact exchange at every range, with the rest of exchange and correlation from r²SCAN."], "structure": {"cell": {"a": 7.682, "b": 8.34, "c": 13.541, "beta": 123.75}, "sites": [["Tl", "4e", 0.2903, 0.096, 0.753], ["Te", "2a", 0, 0, 0], ["I", "4e", 0.1619, 0.0061, 0.2553], ["I", "4e", 0.2266, 0.6947, 0.0394], ["I", "4e", 0.3616, 0.1917, 0.0443]], "relaxed_in": "r²SCAN+rVV10", "starting_structure": "a measured one from the Crystallography Open Database"}, "values": {"band_gap_by_r²SCAN0_in_eV": 2.8}, "notes_on_the_results": {"notes": ["Band gap (r²SCAN0): 2.80 eV, indirect, from a point near k = (0.08, 0.19, −0.26) to the zone-boundary point k = (0.5, 0, 0). The least direct gap is 2.90 eV, at the zone-boundary point k = (0.5, 0, 0). Spin–orbit coupling, which is left out, may narrow this gap. In our tests on 202 insulators with thallium, pooled over methods from PBE and r²SCAN to hybrids and G₀W₀, it took 0.15 eV off the gap in the median, and up to 1.0. r²SCAN+rVV10's own gap is 1.67 eV, and its least direct gap is 1.78 eV. Here k is in the reciprocal axes of the conventional cell."]}, "run_times": {"this_calculation": ["r²SCAN0 single point with band energies (18 atoms, 18 k-points, bands at 8 k-points): 48 s on 32 vCPUs (AMD EPYC)."]}}